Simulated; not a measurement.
{"material": "amorphous Si₂N₂O", "defect": "Mn in place of Si", "method": "These results are calculated by density functional theory, in the hybrid HSE06 unless a key names another functional. The film is modelled by 6 periodic cells, with no surface, which were chosen from 32 for a low energy, a wide gap and few dangling bonds. First the learned potential PET-MAD-S 1.6 quenched 1 from the melt at about 60 K/ps, with springs to keep hot anions from pairing; learned NEP potentials quenched 5 from the melt at about 4 K/ps and a chosen density, with springs against gas molecules, and the learned PET-MAD-S 1.6 annealed those. r²SCAN then aged each by keeping whichever of over 100 local disturbances lowered it, and r²SCAN+rVV10 relaxed it to zero stress. Plain r²SCAN then relaxed its atoms once more. Each site is a random Si atom of a cell. The film only relaxes about the defect, and isn't melted or annealed with it, so an impurity that was there during growth may be bonded otherwise. Our plane-wave PAW DFT code relaxed each charge at fixed volume and spin, first in r²SCAN (500 eV) from distorted starts and from the neighbouring charges' structures, and then in HSE06 (450 eV) from the best of those, at the k-point (¼, ¼, ¼), with Γ too for the band edges. Spin–orbit coupling and zero-point motion are left out. Charged cells have Kumagai and Oba's correction, and vertical levels that of Gake et al., both in our own code, with the film's dielectric constants from perturbation theory in r²SCAN, at Γ in one to three of its cells.", "known_error": "In our tests, mostly on vacancies, H and main-group guests in oxides and nitrides, a site's thermodynamic level in HSE06 moved by 0.05 eV in VASP at the same structures (root mean square), by 0.2 in a cell four times as large, and by 0.2 with 60% more starts, which moved a mean of six sites by 0.1. Most hardly moved, and a few by 1 eV or more. Those starts moved HSE06's vertical levels by 0.4 eV, and formation energies in both HSE06 and r²SCAN by 0.2, apart from two sites in Si₃N₄. Where we compared them, HSE06's gaps of such cells lay from about 1.5 eV under measured ones (SiO₂ and AlN) to about 1 over (Nb₂O₅), so whether a level near an edge is in a real film's gap isn't settled.", "check_against_measurements": "We found no measured level of an identified defect in an amorphous nitride. In HSE06, eleven vertical levels in amorphous oxides were 0.9 eV from measured absorption, photoemission and detrapping energies (root mean square), which misses our bar of 0.6, though an absorption also has the attraction that these leave out. The error in a change was 1.2 eV, against 2.1 for predicting none. HSE06's thermodynamic levels in two silicate glasses failed against redox potentials in melts: under 80% of pairs were in order, and changes were worse than predicting none. A melt compensates each charge and these cells don't, and the errors follow the defect's charge, by about 1 eV for each unit.", "definitions": "A level is the Fermi level at which two relaxed charges are equal in energy, whatever barrier lies between them. A vertical level keeps the atoms of its first charge, and has no attraction between electron and hole. Each method's edges are its own highest filled and lowest empty levels of the same cell with nothing added. They can be tail states, and they and the film's own traps can lie on the miscoordinated atoms that a fast quench leaves. U is the level at which a charge gains an electron less that at which it loses one. It is given only at sites where every carrier is on or beside the defect, and the spin on the Mn changes in both steps with no bond between anions made or broken, so its mean needn't be the difference of the mean levels. A carrier counts as spread if under about half of it lies in a sphere of 15 atoms' volume. So small a cell can't hold a shallow, hydrogen-like state. A state with no unpaired electron is spin-restricted. Each method has its own state of each charge, which is the lowest that it found, except that one with a spread carrier has to be 0.7 eV lower to count, and one with a carrier trapped elsewhere 0.5 eV. Charges that weren't tried can be lower, as the film itself can trap further carriers. A bond is any contact within 0.45 Å of the covalent radii's sum that no third atom bridges at over 80°. Formation energies have the Fermi level at the method's own valence edge, and exchange atoms with δ-Mn and Si. They leave out what the glass itself gained, where undoing the defect shows a gain. If the Mn held all the change, its formal valence would be the charge plus 4. An atom's spin or share is that in its Voronoi cell.", "charges_tried": ["+1", "0", "−1", "−2"], "site": "2 of 6", "place_angstrom": [3.55, 8.22, 9.74], "bonds_of_the_Si_that_was_there_in_r2scan": "N at 1.69, N at 1.74, N at 1.74, N at 1.77 Å", "the_host_cells_atoms_by_number_of_bonds_in_r2scan": {"N": {"3": 44}, "O": {"2": 21, "3": 1}, "Si": {"4": 43, "5": 1}}, "structure_before_relaxing_made_from_the_r2scan_host": {"lattice_angstrom": [[11.263, -0.016, 0.034], [-0.017, 10.903, 0.056], [0.034, 0.056, 10.665]], "positions_angstrom": {"N1": [6.02, 0.72, 3.54], "N2": [8.65, 7.94, 7.77], "N3": [4.71, 7.51, 4.01], "N4": [7.74, 3.04, 8.18], "N5": [6.32, 3.41, 5.76], "N6": [2.37, 7.29, 5.45], "N7": [6.5, 10.7, 0.97], "N8": [9.62, 5.68, 1.91], "N9": [10.69, 3.6, 8.2], "N10": [6.73, 6.62, 5.93], "N11": [1.25, 10.53, 1.09], "N12": [2.36, 8.03, 0.31], "N13": [1.79, 3.39, 8.07], "N14": [4.74, 6.95, 9.86], "N15": [2.64, 7.97, 8.29], "N16": [6.69, 5.69, 8.48], "N17": [4.61, 8.49, 6.54], "N18": [7.08, 6.24, 0.83], "N19": [3.99, 10.61, 2.2], "N20": [11.16, 1.14, 9.6], "N21": [6.16, 3.87, 10.51], "N22": [10.05, 3.63, 3.53], "N23": [0.13, 8.1, 6.72], "N24": [7.45, 0.67, 6.04], "N25": [9.88, 1.01, 4.5], "N26": [3.45, 3.3, 0.99], "N27": [0.91, 2.76, 0.24], "N28": [10.05, 10.53, 7.37], "N29": [9.3, 9.41, 5.38], "N30": [0.41, 9.38, 9.29], "N31": [7.08, 8.58, 10.02], "N32": [9.05, 10.04, 9.87], "N33": [0.37, 3.45, 5.36], "N34": [3.88, 5.75, 7.33], "N35": [4.93, 4.99, 4.56], "N36": [2.87, 6.47, 2.73], "N37": [0.07, 6.18, 4.13], "N38": [4.34, 9.75, 10.13], "N39": [4.14, 2.52, 3.79], "N40": [4.3, 4.11, 8.98], "N41": [4.5, 10.82, 5.25], "N42": [9.05, 2.83, 6.14], "N43": [6.81, 9.15, 4.66], "N44": [0.33, 7.7, 1.61], "O45": [0.87, 5.58, 6.73], "O46": [2.13, 9.99, 6.81], "O47": [8.67, 4.71, 10.08], "O48": [5.34, 8.25, 1.4], "O49": [2.15, 9.01, 3.32], "O50": [10.62, 1.09, 1.84], "O51": [9.45, 7.24, 10.31], "O52": [1.65, 5.37, 0.57], "O53": [4.24, 11.06, 7.78], "O54": [6.55, 0.19, 8.98], "O55": [9.15, 7.69, 3.39], "O56": [7.66, 3.94, 2.01], "O57": [3.64, 3.22, 6.32], "O58": [5.13, 4.85, 2.14], "O59": [8.9, 5.35, 7.1], "O60": [8.79, 10.11, 2.89], "O61": [8.21, 1.54, 2.19], "O62": [2.38, 0.68, 3.57], "O63": [4.5, 1.57, 9.88], "O64": [5.68, 2.27, 1.63], "O65": [7.86, 5.13, 4.17], "O66": [1.39, 3.97, 2.74], "Si67": [9.17, 3.78, 7.54], "Si68": [4.98, 9.83, 1.1], "Si69": [5.76, 7.96, 5.31], "Si70": [3.78, 10.08, 6.59], "Si71": [7.27, 4.25, 9.29], "Si72": [7.35, 10.28, 10.2], "Si73": [10.47, 6.95, 2.75], "Si74": [2.31, 10.43, 2.49], "Si75": [4.16, 0.69, 3.67], "Si76": [7.44, 2.35, 6.53], "Si77": [7.74, 6.49, 7.34], "Si78": [1.84, 6.79, 1.35], "Si79": [8.65, 8.37, 9.45], "Si80": [8.77, 5.95, 0.44], "Si81": [2.97, 7.76, 3.92], "Si82": [6.52, 4.7, 1.21], "Si83": [4.6, 3.12, 10.29], "Si84": [6.26, 10.78, 5.0], "Si85": [4.7, 3.4, 5.12], "Si86": [1.82, 3.86, 1.15], "Si87": [3.39, 7.29, 6.86], "Si88": [8.44, 8.99, 4.02], "Si89": [8.8, 4.58, 2.96], "Si90": [10.44, 10.63, 9.03], "Si91": [3.3, 4.08, 7.65], "Si92": [0.54, 2.77, 9.19], "Si93": [6.69, 1.04, 2.08], "Si94": [9.17, 0.13, 5.87], "Si95": [4.92, 0.19, 9.16], "Si96": [4.42, 5.98, 3.3], "Si97": [4.96, 5.7, 8.7], "Si98": [6.57, 5.06, 5.15], "Si99": [0.39, 1.11, 0.57], "Si100": [9.43, 0.71, 2.86], "Si101": [6.05, 7.44, 0.16], "Si102": [0.29, 4.42, 3.88], "Si103": [0.62, 4.0, 6.96], "Si104": [0.92, 8.96, 0.34], "Si105": [0.73, 6.83, 5.68], "Si106": [1.29, 8.92, 7.8], "Si107": [9.85, 8.82, 6.84], "Si108": [4.48, 3.11, 2.29], "Si109": [10.15, 2.64, 4.91], "Mn110": [3.55, 8.22, 9.74]}}, "gap_in_hse06_ev": 4.63, "gap_in_r2scan_ev": 3.67, "levels": [{"charges": "+1/0", "above_valence_edge_in_hse06_ev": 0.33, "below_conduction_edge_in_hse06_ev": 4.3, "above_valence_edge_in_r2scan_ev": 0.22}, {"charges": "0/−1", "above_valence_edge_in_hse06_ev": 1.7, "below_conduction_edge_in_hse06_ev": 2.93, "above_valence_edge_in_r2scan_ev": 1.53}, {"charges": "−1/−2", "above_valence_edge_in_hse06_ev": 3.36, "below_conduction_edge_in_hse06_ev": 1.27, "above_valence_edge_in_r2scan_ev": 3.0}], "vertical_levels": [{"from_charge": "+1", "to_charge": "0", "above_valence_edge_in_hse06_ev": 1.23, "below_conduction_edge_in_hse06_ev": 3.4}, {"from_charge": "0", "to_charge": "−1", "above_valence_edge_in_hse06_ev": 2.61, "below_conduction_edge_in_hse06_ev": 2.02}, {"from_charge": "−1", "to_charge": "0", "above_valence_edge_in_hse06_ev": 0.87, "below_conduction_edge_in_hse06_ev": 3.76}, {"from_charge": "−1", "to_charge": "−2", "above_valence_edge_in_hse06_ev": 4.28, "below_conduction_edge_in_hse06_ev": 0.35}, {"from_charge": "−2", "to_charge": "−1", "above_valence_edge_in_hse06_ev": 2.45, "below_conduction_edge_in_hse06_ev": 2.18}], "u_by_charge_in_hse06_ev": {"0": 1.37, "−1": 1.66}, "states_in_hse06": [{"charge": "+1", "unpaired_electrons": 2, "carriers": "on or beside the defect", "lowest_of_the_charges_tried_at_fermi_levels": "below 0.33 eV", "formation_energy_in_r2scan_ev": 3.33, "correction_included_in_hse06_ev": 0.32, "bonds_of_the_added_Mn": "N at 1.71, N at 1.77, N at 1.78, N at 1.80 Å", "atoms_with_most_spin": [{"atom": "Mn110", "spin": 2.0}], "other_minima": [{"uncorrected_energy_over_this_in_hse06_ev": 0.06, "unpaired_electrons": 4, "carriers": "some trapped elsewhere in the film"}], "unpaired_electrons_tried_in_either_method": [0, 2, 4], "starts": {"HSE06": 2, "r²SCAN": 18}, "largest_force_ev_per_angstrom": 0.016}, {"charge": "0", "unpaired_electrons": 3, "carriers": "on or beside the defect", "lowest_of_the_charges_tried_at_fermi_levels": "above 0.33 eV and below 1.70 eV", "formation_energy_in_r2scan_ev": 3.55, "bonds_of_the_added_Mn": "N at 1.78, N at 1.82, N at 1.86, N at 1.88 Å", "atoms_with_most_spin": [{"atom": "Mn110", "spin": 2.85}], "unpaired_electrons_tried_in_either_method": [1, 3, 5], "starts": {"HSE06": 1, "r²SCAN": 14}, "largest_force_ev_per_angstrom": 0.013, "relaxed_positions_of_atoms_that_moved_over_0.15_angstrom": {"N15": [2.49, 7.79, 8.21], "N38": [4.45, 9.83, 10.26]}}, {"charge": "−1", "unpaired_electrons": 4, "carriers": "on or beside the defect", "lowest_of_the_charges_tried_at_fermi_levels": "above 1.70 eV and below 3.36 eV", "formation_energy_in_r2scan_ev": 5.08, "correction_included_in_hse06_ev": 0.2, "bonds_of_the_added_Mn": "N at 1.83, N at 1.92, N at 1.92, N at 1.98 Å", "atoms_with_most_spin": [{"atom": "Mn110", "spin": 3.65}], "unpaired_electrons_tried_in_either_method": [0, 2, 4], "starts": {"HSE06": 1, "r²SCAN": 14}, "largest_force_ev_per_angstrom": 0.013, "relaxed_positions_of_atoms_that_moved_over_0.15_angstrom": {"N14": [4.83, 6.82, 9.91], "N15": [2.41, 7.73, 8.19], "N38": [4.46, 9.86, 10.28], "O53": [4.31, 10.95, 7.86]}}, {"charge": "−2", "unpaired_electrons": 5, "carriers": "on or beside the defect", "lowest_of_the_charges_tried_at_fermi_levels": "above 3.36 eV", "formation_energy_in_r2scan_ev": 8.08, "correction_included_in_hse06_ev": 0.96, "bonds_of_the_added_Mn": "N at 1.97, N at 2.00, N at 2.00, N at 2.04 Å", "atoms_with_most_spin": [{"atom": "Mn110", "spin": 4.48}], "unpaired_electrons_tried_in_either_method": [1, 3, 5], "starts": {"HSE06": 1, "r²SCAN": 14}, "largest_force_ev_per_angstrom": 0.009, "relaxed_positions_of_atoms_that_moved_over_0.15_angstrom": {"N7": [6.62, 10.7, 1.09], "N14": [4.85, 6.73, 10.0], "N15": [2.35, 7.67, 8.12], "N38": [4.52, 9.94, 10.24], "O53": [4.41, 11.01, 7.79], "O54": [6.67, 0.31, 9.07], "Mn110": [3.61, 8.29, 9.56]}}]}